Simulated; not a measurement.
{"formula": "GdHBrF", "space_group": "R-3m", "property": "magnetic ordering temperature, exchange couplings and magnons", "method": {"name": "r²SCAN+rVV10 fit to collinear orders' energies, with a classical Monte Carlo", "program": "The DFT code and UppASD 6.0.2", "known_error": "Our tests had too few crystals with such spins to give its error."}, "notes": ["These values belong to the calculated collinear order, which may well not be the real one, and another order would have others.", "The couplings are from the energies of collinear orders, with the relaxed crystal held. 16 runs were made, in cells of up to 32 atoms. The k-meshes have 18 to 100 points.", "The model leaves out anisotropy, which can hold a collinear order against a small gain.", "The Curie–Weiss temperature is much rougher than an ordering temperature, and can have the wrong sign where couplings compete.", "A coupling's neighbours are the number of such pairs that an atom of its first site has, on average.", "With the same couplings, quantum spins S would have mean-field and Curie–Weiss temperatures (S + 1)/S times as large as these classical ones.", "The model leaves out the spins' dipolar energy, which matters where they order at a few kelvin.", "The remaining notes are on the crystal's structure and ground state.", "The gap of a halide in r²SCAN+rVV10 is typically 25 to 35% too narrow, by our tests.", "r²SCAN+rVV10 can choose the wrong magnetic order, or give one to a crystal that really has none."], "caution": "Some of these results are doubtful; see the notes after them.", "structure": {"cell": {"a": 3.838, "c": 31.765}, "sites": [["Gd", "6c", 0, 0, 0.1119], ["H", "6c", 0, 0, 0.4469], ["Br", "6c", 0, 0, 0.2834], ["F", "6c", 0, 0, 0.1865]], "relaxed_in": "r²SCAN+rVV10", "starting_structure": "a calculated one, made by putting other elements into a structure from the Materials Project or the Crystallography Open Database and relaxing it with the learned potential PET-OMat"}, "values": {"neel_temperature_K": null, "mean_field_temperature_K": null, "curie_weiss_temperature_K": -14, "model_keeps_the_order": false, "magnon_bandwidth_meV": null, "mean_spins_with_what_they_induce_μB": {"Gd": 7.0}, "chief_couplings": [{"pair": "Gd–Gd", "distance_Å": 3.84, "neighbours": 6, "spins": "67% opposed", "J_meV": -0.7}, {"pair": "Gd–Gd", "distance_Å": 4.12, "neighbours": 3, "spins": "33% opposed", "J_meV": 0.22}, {"pair": "Gd–Gd", "distance_Å": 5.63, "neighbours": 3, "spins": "67% opposed", "J_meV": -0.01}, {"pair": "Gd–Gd", "distance_Å": 6.65, "neighbours": 6, "spins": "33% opposed", "J_meV": 0.01}]}, "ground_state": {"method": "r²SCAN+rVV10", "program": "dft", "energy_above_hull_meV_per_atom": 38, "magnetic_order": "antiferromagnetic"}, "notes_on_the_results": {"notes": ["They are fitted to E = −Σ J e·e over pairs of unit vectors, so a positive J favours parallel spins. There are 7 couplings, out to 7.7 Å, which take in those of longer bonds. Of the couplings, 3 are too small to tell from none, and taken as none. The fit misses the energies by 0.01 meV per spin, where those energies span 3.2 meV per spin.", "All of one atom's couplings add up to: Gd +1.66 meV. In such a sum each counts as positive where it favours this order. In the model, parallel spins lie 2.6 meV per spin above this order, with the structure held.", "Cooled in UppASD, the model ends in a spiral or canted state, 0.27 meV per spin below this order. That gain is 24.6% of the cooled state's energy. In that state the Gd–Gd pairs at 3.84 Å that are parallel in this order have a mean cosine of −0.59, and the Gd–Gd pairs at 3.84 Å that are opposed in this order have a mean cosine of −0.45.", "In a classical Monte Carlo (UppASD) the cooled state orders at 2.6 K, against 8.5 K in mean field. Since that state isn't the collinear order that was calculated, neither of its temperatures is given as a value. In one direction its order has next to no stiffness, since its layers or chains are hardly coupled or since couplings cancel, and a lone layer or chain of such spins never quite orders. So the Monte Carlo's figure is only an estimate: the temperature at which the order spreads across the finite sample that was simulated, or across one of its layers. Whether and where the real crystal orders would depend on its anisotropy and on quantum fluctuations, which are left out."]}, "run_times": {"this_property": ["r²SCAN+rVV10 single point, 6 runs (32 atoms, 18 k-points, spin-polarised): 6 to 27 s each on 16 vCPUs (Intel Xeon), summing to 89 s.", "r²SCAN+rVV10 single point, 10 runs (spin-polarised): from 14 s to 27 s (both of those: 16 atoms, 36 k-points) on 4 vCPUs (Intel Xeon), summing to 3.5 min.", "UppASD, classical Heisenberg Monte Carlo temperature scan with the model's ground state (8 spins and 72 couplings per cell, supercells of some thousands of spins): 2.8 min on 16 vCPUs (AMD EPYC).", "Together these used 82 vCPU-minutes."]}}